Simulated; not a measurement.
{"series": "Loss of Cl from TaClₙ(NH2)₅₋ₙ as a radical, in the gas", "what_changes": "the number of Cl ligands, n", "about": "These values are gathered from the members' own records, and the series may have further members that aren't given here. A pair of members is compared in the methods that have both. The methods disagree on it if two put it in opposite orders, each by more than any stated margin, and it's otherwise too close to tell if one is within that margin. Signs are counted likewise. A percentage is null where the mean size is within the margin. Agreement between methods doesn't show that they're right.", "quantities": [{"quantity": "the reaction's enthalpy at 298 K, in kJ/mol", "methods_and_checks": ["Single points, in Gaussian bases, on PBE0-D3(BJ) structures, with shared vibrational and spin–orbit terms. CCSD(T) is in a triple-zeta basis, with MP2's correction to quadruple zeta. A member may never have been made. The check that follows covers only the members that are marked as within it. On 30 measured transition metals' bond enthalpies (nearly all to F, Cl or methyl, and none of them to Zr or Hf), ωB97M-V is off by a mean of 18 kJ/mol (4.8%), and passes the marks that were set beforehand."], "members": [{"member": "TaCl(NH2)4", "note": "It's within the check.", "ωB97M-V": 426.5, "PBE0-D3(BJ)": 426.6, "r²SCAN-D4": 442.6, "ωB97M(2)": 435.3, "CCSD(T)": 430.7}, {"member": "TaCl2(NH2)3", "note": "It's within the check.", "ωB97M-V": 410.7, "PBE0-D3(BJ)": 409.9, "r²SCAN-D4": 423.7, "ωB97M(2)": 417.6, "CCSD(T)": 413.4}, {"member": "TaCl3(NH2)2", "note": "It's within the check.", "ωB97M-V": 387.6, "PBE0-D3(BJ)": 388.9, "r²SCAN-D4": 403.1, "ωB97M(2)": 395.0, "CCSD(T)": 389.8}, {"member": "TaCl4(NH2)", "note": "It's within the check.", "ωB97M-V": 374.0, "PBE0-D3(BJ)": 379.7, "r²SCAN-D4": 393.4, "ωB97M(2)": 384.4, "CCSD(T)": 379.3}, {"member": "TaCl5", "note": "It's within the check.", "ωB97M-V": 341.2, "PBE0-D3(BJ)": 352.0, "r²SCAN-D4": 364.2, "ωB97M(2)": 351.8, "CCSD(T)": 346.9}], "agreement": {"margin": 4.0, "all methods": {"on_each_member's_sign": {"agree": 5, "disagree": 0}, "on_each_pair's_order": {"agree": 10, "disagree": 0}}, "PBE0-D3(BJ) against ωB97M-V": {"on_each_member's_sign": {"agree": 5, "disagree": 0}, "on_each_pair's_order": {"agree": 10, "disagree": 0}, "mean_difference": 3.42, "mean_absolute_difference_as_percent_of_the_mean_size": 1.0, "mean_absolute_difference_in_changes_between_members_as_percent_of_their_mean_size": 13.9}, "r²SCAN-D4 against ωB97M-V": {"on_each_member's_sign": {"agree": 5, "disagree": 0}, "on_each_pair's_order": {"agree": 10, "disagree": 0}, "mean_difference": 17.4, "mean_absolute_difference_as_percent_of_the_mean_size": 4.5, "mean_absolute_difference_in_changes_between_members_as_percent_of_their_mean_size": 11.5}, "ωB97M(2) against ωB97M-V": {"on_each_member's_sign": {"agree": 5, "disagree": 0}, "on_each_pair's_order": {"agree": 10, "disagree": 0}, "mean_difference": 8.82, "mean_absolute_difference_as_percent_of_the_mean_size": 2.3, "mean_absolute_difference_in_changes_between_members_as_percent_of_their_mean_size": 5.0}, "CCSD(T) against ωB97M-V": {"on_each_member's_sign": {"agree": 5, "disagree": 0}, "on_each_pair's_order": {"agree": 10, "disagree": 0}, "mean_difference": 4.02, "mean_absolute_difference_as_percent_of_the_mean_size": 1.0, "mean_absolute_difference_in_changes_between_members_as_percent_of_their_mean_size": 4.6}}}, {"quantity": "the length of the bond that breaks, in Å", "methods_and_checks": ["Relaxed in PBE0-D3(BJ), in the DFT code. On 33 measured gas-phase bond lengths, PBE0-D3(BJ) is off by a mean of 0.009 Å (0.5%), and passes the marks that were set beforehand."], "members": [{"member": "TaCl(NH2)4", "PBE0-D3(BJ)": 2.413}, {"member": "TaCl2(NH2)3", "PBE0-D3(BJ)": 2.35}, {"member": "TaCl3(NH2)2", "PBE0-D3(BJ)": 2.322}, {"member": "TaCl4(NH2)", "PBE0-D3(BJ)": 2.319}, {"member": "TaCl5", "PBE0-D3(BJ)": 2.313}]}]}